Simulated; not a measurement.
{"formula": "NbAl", "space_group": "P2_1/m", "property": "electric field gradients and quadrupole couplings", "method": {"name": "r²SCAN", "program": "dft", "known_error": "In our tests on 74 crystals, 83 quadrupole couplings of various elements lay typically 10% from the measured ones, and within 25% four times in five, though small ones can be far off."}, "notes": ["The gradients are for atoms at rest. Vzz is the tensor's principal value of largest size. A coupling is the size of eQVzz/h, for the isotope's tabulated quadrupole moment Q (Stone, IAEA, INDC(NDS)-0833, 2021)."], "caution": "Some of these results are doubtful; see the notes after them.", "values": {"sites": {"Nb": {"Vzz_1e21_V_per_m2": -6.59, "asymmetry": 0.96, "isotope": "93Nb", "quadrupole_coupling_size_MHz": 51.0, "highest_NQR_line_MHz": 7.84}, "Al": {"Vzz_1e21_V_per_m2": 1.56, "asymmetry": 0.96, "Vzz_axis": "towards a neighbouring Al", "isotope": "27Al", "quadrupole_coupling_size_MHz": 5.54, "highest_NQR_line_MHz": 1.48}}}, "structure": {"cell": {"a": 2.905, "b": 4.555, "c": 5.084, "beta": 96.22}, "sites": [["Nb", "2e", 0.082, 0.25, 0.3468], ["Al", "2e", 0.5048, 0.25, 0.8488]], "relaxed_in": "r²SCAN", "starting_structure": "a calculated one from the Alexandria database"}, "ground_state": {"method": "r²SCAN", "program": "dft", "energy_above_hull_meV_per_atom": 56, "magnetic_order": "none"}, "notes_on_the_results": {"notes": ["By Löwdin's projections, Al's p orbital along the axis of Vzz holds 0.70 electrons, and the two across it 0.78 each on average. These counts move charge from anions to cations, so they compare only between sites with like neighbours, and to about 0.03 electron. In our tests an imbalance of under 0.2 electron followed the gradient poorly.", "At Nb, a coarser mesh of k-points may change the gradient by up to a quarter, or by 0.04 × 10²¹ V/m² where it is small.", "Where the asymmetry is near 1, Vzz's sign and axis say little.", "The remaining notes are on the crystal's structure and ground state.", "Another structure of this formula, one built by analogy with a form of VAl, in space group Cmmm, lies 7 meV per atom below the crystal."]}, "run_times": {"this_property": ["r²SCAN single point with electric field gradients, 2 runs (4 atoms): 16 s (5,824 k-points) and 26 s (15,048 k-points) on 16 vCPUs (Intel Xeon).", "r²SCAN single point (4 atoms, 3,200 k-points): 12 s on 16 vCPUs (Intel Xeon).", "Together these used 14 vCPU-minutes."]}}